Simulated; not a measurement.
{"formula": "Ba2PdNbO6", "space_group": "Fm-3m", "property": "magnetic moments under pressure", "method": {"name": "r²SCAN, from cells of slightly less and more volume with the shape and atoms relaxed, at 0 K", "program": "dft", "known_error": "In our tests of r²SCAN on three strongly magnetic metals, the net moment's fall with pressure was within 12% of the measured one in two of them, but three times too small in YFe₂, and in 29 crystals whose d ln m/d ln V was 1 or more, another meta-GGA found no magnetic order in half, and typically differed by a factor of two in the rest."}, "notes": ["The remaining notes are on the crystal's structure and ground state.", "Without a U, r²SCAN can turn an insulating oxide or halide with moments into a metal.", "r²SCAN can give a metal moments that are too large, or that the real one lacks, and can choose the wrong order."], "caution": "The crystal's structure or ground state is in some doubt; see the notes after the results.", "values": {"log_moment_slope_with_log_volume": null, "hydrostatic_bulk_modulus_GPa": null}, "structure": {"cell": {"a": 8.189}, "sites": [["Ba", "8c", 0.25, 0.25, 0.25], ["Pd", "4a", 0, 0, 0], ["Nb", "4b", 0.5, 0.5, 0.5], ["O", "24e", 0.2576, 0, 0]], "relaxed_in": "r²SCAN", "starting_structure": "a calculated one from the Alexandria database"}, "ground_state": {"method": "r²SCAN", "program": "dft", "energy_above_hull_meV_per_atom": 45, "magnetic_order": "antiferromagnetic"}, "notes_on_the_results": {"notes": ["Under pressure the cell has a strain that costs next to nothing, so no slope is given.", "The remaining notes are on the crystal's structure and ground state.", "The Pd ions lie on a symmetry axis and, by a rough count from the net moment, may have their d level partly filled, and no run started from a Jahn–Teller distortion that alternates from ion to ion. So r²SCAN could have missed a gap that needs such a distortion, or an order of the orbitals or charges."]}, "run_times": {"this_property": ["r²SCAN relaxation in a fixed cell, 3 runs (20 atoms, 360 k-points, spin-polarised): from 38 s (4 steps) to 56 s (3 steps) on 16 vCPUs (Intel Xeon), summing to 2.2 min."]}}